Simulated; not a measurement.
{"formula": "C10H20Br2GeS4", "space_group": "P2/c", "property": "orbital make-up of the electronic states", "method": {"name": "r²SCAN+rVV10, with Löwdin's projections of the states", "program": "our DFT code", "known_error": "In our tests on 61 crystals, our DFT code and VASP agreed within 0.05 eV on a centre and 1 point on a share nine times in ten, but another choice of orbitals often changes a share by 10 to 60% of itself, and typically moves a centre by 0.1 eV, or by 0.3 for an early metal's d and 0.7 for a metal's p."}, "notes": ["Our DFT code projects the states on free atoms' orbitals, made orthogonal by Löwdin's method, and our own script averages over energy, so counts and shares are approximate.", "A shell's centre is the mean energy of the middle 80% of its filled states, over all its element's atoms, and its marks are the means around their 10% and 90% points. Its count includes its share of the bonds, so a formally empty shell has one too.", "Energies are from the valence-band top, and states are counted down to −12 eV, or −17 for Ge 4s, Ge 4p, C 2p, S 3p and Br 4p. A shell may have gaps between its marks, so its centre is a mean and needn't be a level. Weight in a distant band can pull a mark far out, and the centre too.", "The shares of the highest filled and the lowest empty state are means over any states that are degenerate with them. Those within 0.3 eV can differ, since a flatter band nearby can outweigh that state.", "The rest of the states lies in shells that aren't named, such as most elements' outer s, or in no orbital, as between the atoms.", "These states are calculated without spin–orbit coupling, which would split Br 4p.", "The remaining notes are on the crystal's structure and ground state.", "The gap in r²SCAN+rVV10 is typically 20 to 30% too narrow, by our tests."], "values": {"filled_shells": {"Ge 4s": {"electrons_per_atom": 1.9, "centre_eV": -6.33, "lower_mark_eV": -10.3, "upper_mark_eV": -0.6}, "Ge 4p": {"electrons_per_atom": 1.8, "centre_eV": null, "lower_mark_eV": null, "upper_mark_eV": -1.2}, "C 2p": {"electrons_per_atom": 3.2, "centre_eV": null, "lower_mark_eV": null, "upper_mark_eV": -3.4}, "H 1s": {"electrons_per_atom": 0.7, "centre_eV": -5.89, "lower_mark_eV": -10.1, "upper_mark_eV": -2.9}, "S 3p": {"electrons_per_atom": 4.1, "centre_eV": null, "lower_mark_eV": null, "upper_mark_eV": -0.5}, "Br 4p": {"electrons_per_atom": 5.4, "centre_eV": -2.35, "lower_mark_eV": -4.3, "upper_mark_eV": -1.5}}, "shares_within_0.3_eV_of_the_valence_band_top_percent": {"S 3p": 65, "Br 4p": 11, "Ge 4s": 10, "H 1s": 5, "Ge 4p": 5, "C 2p": 4, "the rest": 2}, "shares_within_0.3_eV_of_the_conduction_band_bottom_percent": {"Ge 4p": 60, "Br 4p": 13, "H 1s": 4, "C 2p": 4, "S 3p": 3, "the rest": 16}, "shares_of_the_highest_filled_state_percent": {"S 3p": 61, "Br 4p": 13, "Ge 4s": 11, "Ge 4p": 5, "H 1s": 4, "C 2p": 4, "the rest": 1}, "shares_of_the_lowest_empty_state_percent": {"Ge 4p": 55, "Br 4p": 11, "H 1s": 5, "S 3p": 5, "C 2p": 5, "the rest": 18}}, "structure": {"cell": {"a": 10.155, "b": 4.882, "c": 18.082, "beta": 112.23}, "sites": [["Ge", "2e", 0, 0.2215, 0.25], ["C", "4g", 0.21, 0.1214, 0.4898], ["C", "4g", 0.2109, 0.0887, 0.0525], ["C", "4g", 0.2642, 0.0019, 0.4291], ["C", "4g", 0.3561, 0.0622, 0.3036], ["C", "4g", 0.5057, 0.0339, 0.8537], ["H", "4g", 0.1008, 0.1951, 0.4599], ["H", "4g", 0.1381, 0.2574, 0.0247], ["H", "4g", 0.1957, 0.1644, 0.8952], ["H", "4g", 0.1754, 0.0056, 0.5966], ["H", "4g", 0.2879, 0.1142, 0.7774], ["H", "4g", 0.2744, 0.2993, 0.5187], ["H", "4g", 0.3712, 0.0803, 0.9597], ["H", "4g", 0.355, 0.197, 0.255], ["H", "4g", 0.4516, 0.1505, 0.6839], ["H", "4g", 0.505, 0.1724, 0.901], ["S", "4g", 0.2733, 0.2615, 0.3594], ["S", "4g", 0.3803, 0.2577, 0.104], ["Br", "4g", 0.0745, 0.4487, 0.6686]], "relaxed_in": "r²SCAN+rVV10", "starting_structure": "a measured one from the Crystallography Open Database"}, "ground_state": {"method": "r²SCAN+rVV10", "program": "our DFT code", "energy_above_hull_meV_per_atom": 71, "magnetic_order": "none"}, "notes_on_the_results": {"notes": ["Part of Ge 4p lies far down, among the s bands, which pull its lower mark down to −12.5 eV, and can pull its centre too, which comes out at −3.82 eV, so neither is given as a value.", "Part of C 2p lies far down, among the s bands, which pull its lower mark down to −10.9 eV, and can pull its centre too, which comes out at −6.02 eV, so neither is given as a value.", "Part of S 3p lies far down, among the s bands, which pull its lower mark down to −8.4 eV, and can pull its centre too, which comes out at −3.22 eV, so neither is given as a value."]}, "run_times": {"this_property": ["Our DFT code, r²SCAN+rVV10 single point with density of states (74 atoms, 45 k-points, 288-point k-mesh for the density of states): 3.0 min on 16 vCPUs (AMD EPYC)."]}}